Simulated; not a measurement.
{"formula": "Ti7WN8", "space_group": "Fm-3m", "property": "plasma frequency and Fermi velocity", "method": {"name": "r²SCAN", "program": "The DFT code and BoltzTraP2 26.3.1", "known_error": "In our tests on 28 metals, its plasma frequencies missed the measured ones by 13% in the median and were mostly too high, most of all in the magnets Fe and FeSn, at 1.7 and 2.6 times the measured."}, "notes": ["BoltzTraP2 interpolated the bands from 328 irreducible k-points. The sums over the Fermi surface are at 300 K, without spin–orbit coupling. The plasma frequency is Drude's, unscreened. All electrons are taken to have one mean free path λ, which isn't calculated. Correlations that make electrons heavier are left out."], "structure": {"cell": {"a": 8.484}, "sites": [["Ti", "4a", 0, 0, 0], ["Ti", "24d", 0, 0.25, 0.25], ["W", "4b", 0.5, 0.5, 0.5], ["N", "8c", 0.25, 0.25, 0.25], ["N", "24e", 0.247, 0, 0]], "relaxed_in": "r²SCAN", "starting_structure": "an ordered model of a disordered alloy, made by putting other elements into a structure from the Materials Project or the Crystallography Open Database and relaxing it with the learned potential PET-OMat"}, "values": {"plasma_frequency_eV": 5.97, "rms_fermi_velocity_1e5_m_per_s": 5.42, "resistivity_times_mean_free_path_1e-16_ohm_m2": 7.94}, "ground_state": {"method": "r²SCAN", "program": "dft", "energy_above_hull_meV_per_atom": 53, "magnetic_order": "none"}, "run_times": {"this_property": ["r²SCAN single point with band energies, 2 runs (16 atoms, 7×7×7 k-mesh): 11 s (bands at 29 k-points) and 16 s (bands at 56 k-points) on 4 vCPUs (AMD EPYC).", "r²SCAN single point with band energies, 5 runs (16 atoms, 7×7×7 k-mesh): from 7 s (bands at 145 k-points) to 13 s (bands at 320 k-points) on 16 vCPUs, summing to 54 s.", "BoltzTraP2, band interpolation and Boltzmann transport, 4 runs (16 atoms, 9 bands): from 8 s (29 irreducible k-points) to 13 s (328 irreducible k-points) on 4 vCPUs (Intel Xeon), summing to 40 s.", "Together these used 19 vCPU-minutes."]}}